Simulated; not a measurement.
{"series": "Ions by the loss of Br from SnF₃₋ₙBrₙ, in the gas", "what_changes": "the number of F ligands that Br replaces, n", "about": "These values are gathered from the members' own records, and the series may have further members that aren't given here. A pair of members is compared in the methods that have both. The methods disagree on it if two put it in opposite orders, each by more than any stated margin, and it's otherwise too close to tell if one is within that margin. Signs are counted likewise. A percentage is null where the mean size is within the margin. Agreement between methods doesn't show that they're right.", "quantities": [{"quantity": "the threshold at 0 K of dissociative attachment, with the electron on what is lost, in eV", "methods_and_checks": ["A threshold is the least energy that an electron has to bring for the parts at rest, with no barrier or resonance calculated, and a negative one means that the step gives out energy. Single points in PySCF, in a triple-zeta basis with diffuse functions (quadruple zeta for CCSD(T)), on ωB97X-D3(BJ) structures, with a shared spin–orbit shift and, unless the value is vertical, zero-point energy. A member may never have been made. Each ion has the lowest form that any start reached. Other isomers weren't searched for, and may lie lower. Thresholds of attachment aren't checked against measurements."], "members": [{"member": "e⁻ + SnF2Br → SnF2 + Br⁻", "ωB97M-V": -2.23, "PBE0-D3(BJ)": -2.07, "r²SCAN-D4": -2.01, "B2GP-PLYP-D3(BJ)": -2.22, "CCSD(T)": -2.27}, {"member": "e⁻ + SnFBr2 → SnFBr + Br⁻", "ωB97M-V": -2.02, "PBE0-D3(BJ)": -1.87, "r²SCAN-D4": -1.82, "B2GP-PLYP-D3(BJ)": -2.0, "CCSD(T)": -2.05}, {"member": "e⁻ + SnBr3 → SnBr2 + Br⁻", "ωB97M-V": -1.85, "PBE0-D3(BJ)": -1.72, "r²SCAN-D4": -1.69, "B2GP-PLYP-D3(BJ)": -1.85, "CCSD(T)": -1.9}], "agreement": {"margin": 0.05, "all methods": {"on_each_member's_sign": {"agree": 3, "disagree": 0}, "on_each_pair's_order": {"agree": 3, "disagree": 0}}, "PBE0-D3(BJ) against ωB97M-V": {"on_each_member's_sign": {"agree": 3, "disagree": 0}, "on_each_pair's_order": {"agree": 3, "disagree": 0}, "mean_difference": 0.147, "mean_absolute_difference_as_percent_of_the_mean_size": 7.2, "mean_absolute_difference_in_changes_between_members_as_percent_of_their_mean_size": 7.9}, "r²SCAN-D4 against ωB97M-V": {"on_each_member's_sign": {"agree": 3, "disagree": 0}, "on_each_pair's_order": {"agree": 3, "disagree": 0}, "mean_difference": 0.193, "mean_absolute_difference_as_percent_of_the_mean_size": 9.5, "mean_absolute_difference_in_changes_between_members_as_percent_of_their_mean_size": 15.8}, "B2GP-PLYP-D3(BJ) against ωB97M-V": {"on_each_member's_sign": {"agree": 3, "disagree": 0}, "on_each_pair's_order": {"agree": 3, "disagree": 0}, "mean_difference": 0.01, "mean_absolute_difference_as_percent_of_the_mean_size": 0.5, "mean_absolute_difference_in_changes_between_members_as_percent_of_their_mean_size": 5.3}, "CCSD(T) against ωB97M-V": {"on_each_member's_sign": {"agree": 3, "disagree": 0}, "on_each_pair's_order": {"agree": 3, "disagree": 0}, "mean_difference": -0.04, "mean_absolute_difference_as_percent_of_the_mean_size": 2.0, "mean_absolute_difference_in_changes_between_members_as_percent_of_their_mean_size": 5.3}}}, {"quantity": "the threshold at 0 K of dissociative ionisation, in eV", "methods_and_checks": ["A threshold is the least energy that an electron has to bring for the parts at rest, with no barrier or resonance calculated, and a negative one means that the step gives out energy. Single points in PySCF, in a triple-zeta basis with diffuse functions (quadruple zeta for CCSD(T)), on ωB97X-D3(BJ) structures, with a shared spin–orbit shift and, unless the value is vertical, zero-point energy. A member may never have been made. Each ion has the lowest form that any start reached. Other isomers weren't searched for, and may lie lower. The check that follows covers only the members that are marked as within it. On 16 measured thresholds of dissociative ionisation (of halomethanes, three hydrides and three carbonyls), ωB97M-V is off by a mean of 0.25 eV (2.1%), which passes the limit of 3% that was set beforehand, as do its trends."], "members": [{"member": "e⁻ + SnF2Br → SnF2⁺ + Br + 2 e⁻", "ωB97M-V": 12.05, "PBE0-D3(BJ)": 12.14, "r²SCAN-D4": 12.21, "B2GP-PLYP-D3(BJ)": 12.14, "CCSD(T)": 12.15}, {"member": "e⁻ + SnFBr2 → SnFBr⁺ + Br + 2 e⁻", "ωB97M-V": 11.31, "PBE0-D3(BJ)": 11.4, "r²SCAN-D4": 11.49, "B2GP-PLYP-D3(BJ)": 11.36, "CCSD(T)": 11.37}, {"member": "e⁻ + SnBr3 → SnBr2⁺ + Br + 2 e⁻", "ωB97M-V": 10.86, "PBE0-D3(BJ)": 10.92, "r²SCAN-D4": 11.0, "B2GP-PLYP-D3(BJ)": 10.87, "CCSD(T)": 10.89}], "agreement": {"margin": 0.05, "all methods": {"on_each_member's_sign": {"agree": 3, "disagree": 0}, "on_each_pair's_order": {"agree": 3, "disagree": 0}}, "PBE0-D3(BJ) against ωB97M-V": {"on_each_member's_sign": {"agree": 3, "disagree": 0}, "on_each_pair's_order": {"agree": 3, "disagree": 0}, "mean_difference": 0.08, "mean_absolute_difference_as_percent_of_the_mean_size": 0.7, "mean_absolute_difference_in_changes_between_members_as_percent_of_their_mean_size": 2.5}, "r²SCAN-D4 against ωB97M-V": {"on_each_member's_sign": {"agree": 3, "disagree": 0}, "on_each_pair's_order": {"agree": 3, "disagree": 0}, "mean_difference": 0.16, "mean_absolute_difference_as_percent_of_the_mean_size": 1.4, "mean_absolute_difference_in_changes_between_members_as_percent_of_their_mean_size": 3.4}, "B2GP-PLYP-D3(BJ) against ωB97M-V": {"on_each_member's_sign": {"agree": 3, "disagree": 0}, "on_each_pair's_order": {"agree": 3, "disagree": 0}, "mean_difference": 0.05, "mean_absolute_difference_as_percent_of_the_mean_size": 0.4, "mean_absolute_difference_in_changes_between_members_as_percent_of_their_mean_size": 6.7}, "CCSD(T) against ωB97M-V": {"on_each_member's_sign": {"agree": 3, "disagree": 0}, "on_each_pair's_order": {"agree": 3, "disagree": 0}, "mean_difference": 0.0633, "mean_absolute_difference_as_percent_of_the_mean_size": 0.6, "mean_absolute_difference_in_changes_between_members_as_percent_of_their_mean_size": 5.9}}}, {"quantity": "the threshold at 0 K of dissociative attachment, with the electron on what remains, in eV", "methods_and_checks": ["A threshold is the least energy that an electron has to bring for the parts at rest, with no barrier or resonance calculated, and a negative one means that the step gives out energy. Single points in PySCF, in a triple-zeta basis with diffuse functions (quadruple zeta for CCSD(T)), on ωB97X-D3(BJ) structures, with a shared spin–orbit shift and, unless the value is vertical, zero-point energy. A member may never have been made. Each ion has the lowest form that any start reached. Other isomers weren't searched for, and may lie lower. Thresholds of attachment aren't checked against measurements."], "members": [{"member": "e⁻ + SnF2Br → SnF2⁻ + Br", "ωB97M-V": -0.07, "PBE0-D3(BJ)": 0.07, "r²SCAN-D4": 0.16, "B2GP-PLYP-D3(BJ)": -0.03, "CCSD(T)": -0.06}, {"member": "e⁻ + SnFBr2 → SnFBr⁻ + Br", "ωB97M-V": -0.22, "PBE0-D3(BJ)": -0.06, "r²SCAN-D4": 0.01, "B2GP-PLYP-D3(BJ)": -0.16, "CCSD(T)": -0.21}, {"member": "e⁻ + SnBr3 → SnBr2⁻ + Br", "ωB97M-V": -0.36, "PBE0-D3(BJ)": -0.19, "r²SCAN-D4": -0.13, "B2GP-PLYP-D3(BJ)": -0.29, "CCSD(T)": -0.36}], "agreement": {"margin": 0.05, "all methods": {"on_each_member's_sign": {"agree": 1, "disagree": 1, "too_close_to_tell": 1}, "on_each_pair's_order": {"agree": 3, "disagree": 0}}, "PBE0-D3(BJ) against ωB97M-V": {"on_each_member's_sign": {"agree": 2, "disagree": 1}, "on_each_pair's_order": {"agree": 3, "disagree": 0}, "mean_difference": 0.157, "mean_absolute_difference_as_percent_of_the_mean_size": 72.3, "mean_absolute_difference_in_changes_between_members_as_percent_of_their_mean_size": 10.3}, "r²SCAN-D4 against ωB97M-V": {"on_each_member's_sign": {"agree": 1, "disagree": 1, "too_close_to_tell": 1}, "on_each_pair's_order": {"agree": 3, "disagree": 0}, "mean_difference": 0.23, "mean_absolute_difference_as_percent_of_the_mean_size": 106.2, "mean_absolute_difference_in_changes_between_members_as_percent_of_their_mean_size": 0.0}, "B2GP-PLYP-D3(BJ) against ωB97M-V": {"on_each_member's_sign": {"agree": 2, "disagree": 0, "too_close_to_tell": 1}, "on_each_pair's_order": {"agree": 3, "disagree": 0}, "mean_difference": 0.0567, "mean_absolute_difference_as_percent_of_the_mean_size": 26.2, "mean_absolute_difference_in_changes_between_members_as_percent_of_their_mean_size": 10.3}, "CCSD(T) against ωB97M-V": {"on_each_member's_sign": {"agree": 3, "disagree": 0}, "on_each_pair's_order": {"agree": 3, "disagree": 0}, "mean_difference": 0.00667, "mean_absolute_difference_as_percent_of_the_mean_size": 3.1, "mean_absolute_difference_in_changes_between_members_as_percent_of_their_mean_size": 3.4}}}]}